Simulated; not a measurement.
{"formula": "LiGaSi2O6", "space_group": "C2/c", "property": "point defect", "of": {"defect": "Li vacancy"}, "method": {"name": "DD-RSH-CAM supercell at one k-point, with the atoms held where r²SCAN left them after a search in PBEsol, and corrected for its size", "program": "VASP 6.6.1, with our DFT code for the band gap and the permittivities, and pydefect 0.10.1 for the correction"}, "notes": ["Charges from +1 to −1 were calculated, in a supercell of 80 atoms whose images lie 9.6 Å apart. There, at one mean-value k-point, away from Γ, VASP relaxed six defect structures with PBEsol, and then, with r²SCAN, the best at each charge that the defect held. A relaxation stops, often at its first step in the second functional, once it is predicted to gain under 4 meV more in the first or 8 meV in the second, and that gain is counted. One that runs out of steps may have up to 50 meV left. The size correction (after Kumagai and Oba) uses a static permittivity of 7.3 to 9.6 by axis.", "In our tests on nine oxides of Zn, Cd or main-group metals, DD-RSH-CAM's gap was always wider than the measured one, by 0.7 eV on average. So this gap may be too wide, and levels may lie nearer one edge or both than is given.", "The remaining notes are on the crystal's structure and ground state.", "The gap in r²SCAN is typically 20 to 30% too narrow, by our tests."], "caution": "Some of these results are doubtful; see the notes after them.", "structure": {"cell": {"a": 9.563, "b": 8.594, "c": 5.274, "beta": 110.34}, "sites": [["Li", "4e", 0, 0.243, 0.25], ["Ga", "4e", 0, 0.5987, 0.25], ["Si", "8f", 0.2026, 0.0912, 0.7383], ["O", "8f", 0.114, 0.4159, 0.1444], ["O", "8f", 0.133, 0.2616, 0.6707], ["O", "8f", 0.1432, -0.0034, 0.4537]], "relaxed_in": "r²SCAN", "starting_structure": "a measured one from the Crystallography Open Database"}, "values": {"host_band_gap_eV": 8.82, "stable_charges": [0, -1], "further_charges_may_be_stable": true, "transition_levels": [{"charges": "0/-1", "above_valence_band_eV": 2.62, "below_conduction_band_eV": 6.2}]}, "ground_state": {"method": "r²SCAN", "program": "our DFT code", "energy_above_hull_meV_per_atom": 13, "magnetic_order": "none"}, "notes_on_the_results": {"notes": ["The perfect crystal gains by a distortion that a defect or a carrier set off in another calculation, so it is probably unstable at 0 K, and these numbers are for the undistorted form.", "VASP then ran DD-RSH-CAM on three of the defect's structures and on the perfect cell, with the atoms held. Those are the states that were stable in r²SCAN or might become so, and the hybrid hasn't tested any other charge. The valence-band top is the perfect cell's highest level, moved by r²SCAN's step from its k-point to the true top, and the gap of 8.8 eV is DD-RSH-CAM's by our DFT code. DD-RSH-CAM's share of exact exchange falls from 100% at short range to 34% at long range, which is the inverse of the crystal's electronic permittivity, and is half way between at 0.3 Å.", "As the Fermi level rises through the gap, the defect's charge goes from 0 to −1. (0/−1) lies 2.62 eV above the valence-band top and 6.20 eV below the conduction-band bottom. No positive state was found to be stable in the gap (but no starting structure put a second hole into the first one's distortion).", "Counting from the valence-band top, the study from r²SCAN's energies, in HSE06's gap of 6.5 eV, has (0/−1) at 1.73 eV. That puts (0/−1) 4.78 eV below HSE06's conduction-band bottom. That study's energy at a charge of 0 isn't plain r²SCAN's, whose self-interaction tends to spread a carrier. The trapped hole's energy is taken from its orbital, as calculated in the same structure without that carrier.", "At a charge of −1, its 4 nearest O (at first 2.03 to 2.15 Å away) move about 0.15 Å outwards. At a charge of 0, with one unpaired electron and 87% of the atoms' spin on one O, its 4 nearest O (at first 2.03 to 2.15 Å away) move about 0.1 Å outwards.", "At a charge of 0, DD-RSH-CAM leaves a force of 1.0 eV/Å, net of any in the perfect cell, on an atom, so that state might gain up to some tenths of an eV by relaxing. With self-interaction taken out, the study in r²SCAN traps a hole 1.73 eV from the valence-band top, at a charge of 0. Methods can differ by half an eV or more on such a carrier, even on one structure.", "The study in r²SCAN has these doubts, which the hybrid hasn't tested. With the Fermi level at the valence-band top, Ga on Li's site and a distant vacancy of Ga together cost 1.0 eV less, so there this vacancy may turn into such a pair.", "Another form of this crystal is 1 meV per atom lower, so this one may be unstable to a distortion that this supercell can't hold."], "on_the_method": {"known_error": "This sort of defect wasn't checked systematically, but donors' levels deeper than 0.1 eV were 0.4 eV from measured ones on average, and anion vacancies' 0.2 eV."}}, "run_times": {"this_property": ["Our DFT code, r²SCAN DFPT permittivity and Born charges with their ground state (20 atoms, 48 k-points, further k-points of its own for the field's response): 15 s on 16 vCPUs (AMD EPYC).", "Our DFT code, RPA@r²SCAN dielectric matrix at one q-point with its ground state (20 atoms, 3 k-points, 848 empty bands, 150 eV screening cutoff): 9 s on 16 vCPUs (AMD EPYC).", "Our DFT code, DD-RSH-CAM single point (20 atoms, 30 k-points): 39 s on 16 vCPUs (Intel Xeon).", "Our DFT code, DD-RSH-CAM's screened stand-in single point with band energies (20 atoms, 30 k-points, bands at 1 k-point): 56 s on 16 vCPUs (AMD EPYC).", "Our DFT code, r²SCAN single point (20 atoms, 48 k-points): 9 s on 4 vCPUs (AMD EPYC).", "Our DFT code, HSE06 single point with band energies (20 atoms, 30 k-points, bands at 1 k-point): 46 s on 16 vCPUs (AMD EPYC).", "Our DFT code, r²SCAN single point with band energies (20 atoms, 96 k-points, bands at 4 k-points): 13 s on 4 vCPUs (AMD EPYC).", "Our DFT code, r²SCAN DFPT Γ-point phonons, permittivity and Born charges with their ground state (20 atoms, 48 k-points, further k-points of its own for the field's response): 27 s on 16 vCPUs (AMD EPYC).", "pydefect, finite-size charge corrections, 12 runs: 2 to 3 s each on 4 vCPUs (AMD EPYC), summing to 27 s.", "Its runs, timed or not, include those on the perfect crystal, and the semilocal search for the defect's structures."]}}